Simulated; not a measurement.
{"material": "amorphous Ge₈₁W₁₄Ga₅ oxide", "family": "optical oxide films and glasses", "design": {"base": "Ge", "second": "W", "second_percent": 14, "third": "Ga", "third_percent": 5, "fourth": null, "fourth_percent": 0}, "nominal_atomic_percent": {"Ga": 1.61, "Ge": 26.0, "O": 67.9, "W": 4.49}, "method": "One cell of this glass, which learned potentials quenched from the melt and DFT then relaxed. One cell's values scatter about the glass's. Springs kept the hot anions from pairing. So fast a quench leaves more disorder than a real glass has, and the composition may really crystallise or unmix. VASP then calculated the cells in r²SCAN+rVV10 at one k-point, without spin. A cell counts as relaxed if no force is over 0.15 eV/Å. A learned potential proposes how the ions follow a strain or a field, and directions in which it slides are pinned. That can leave one cell's modulus a fifth too high. The moduli are Voigt's averages, an upper bound. Neighbours are counted within 1.32 times the cation's usual distance to its three nearest anions, and their means are over the cations. The mean bond length averages each kind of bond's median. The formation energy is from the elements' crystals and molecules, whose runs had their own cutoff and k-meshes, with no correction. The electrons' responses are plain r²SCAN's. The spectrum is of independent electrons on a finer mesh, with the empty bands raised by HSE06's shift. Tauc's line is fitted where α is 30,000 to 200,000 per cm, and no gap is given where it ends well below the cells' lowest transitions. The index is at 633 nm, from ε∞ in a finite field, with that spectrum's dispersion.", "check_against_measurements": {"summary": "Against measurements on dense films and bulk glasses of oxides and oxynitrides, this method's mean error, and its root-mean-square error in a change, were: density 1% low and 5% (45 cases); Young's modulus 18% low and 21% (29 cases); index 1% high and 3% (34 cases); dielectric constant κ 3% low and 37% (76 cases); Tauc gap 13% low and 23% (31 cases, and 1 with no value). Over amorphous materials of all sorts, they were 1% high and 2% for 50 bond lengths, and 1% high and 13% for 53 coordination numbers. No formation energy or thermal conductivity was compared.", "properties": {"density": {"bar": "met", "least_change_taken_as_resolved": "12%"}, "Young's modulus": {"bar": "missed, with an error in a change of 21% (23% among films), against a bar of 11% and 64% for predicting no change", "least_change_taken_as_resolved": "26%"}, "refractive index": {"bar": "missed, with an error in a change of 4.1% among films, against a bar of 3.5% and 19% for predicting no change", "least_change_taken_as_resolved": "7%"}, "dielectric constant κ": {"bar": "missed, with an error in a change of 37% (45% among films), against a bar of 15% and 90% for predicting no change", "least_change_taken_as_resolved": "57%"}, "Tauc gap": {"bar": "missed, with an error in a change of 23%, against a bar of 9% and 39% for predicting no change", "least_change_taken_as_resolved": "26%"}, "mean bond length": {"bar": "missed, with an error in a change of 2.7% among films, against a bar of 2% and 22% for predicting no change", "least_change_taken_as_resolved": "4%"}, "mean coordination number": {"bar": "missed, with an error in a change of 13% (15% among films), against a bar of 10% and 69% for predicting no change", "least_change_taken_as_resolved": "17%"}}}, "atoms_in_the_cell": {"Ga": 2, "Ge": 26, "O": 70, "W": 5}, "density_g_per_cm3": 4.335, "youngs_modulus_gpa": 47.382, "mean_coordination": 4.273, "mean_bond_length_angstrom": 1.781, "formation_energy_ev_per_atom": -1.816, "static_dielectric_constant": 6.558, "refractive_index": 1.722, "tauc_gap_ev": 4.783, "bulk_modulus_gpa": 30.314, "shear_modulus_gpa": 19.114, "electronic_dielectric_constant": 2.879, "hse06_gap_between_levels_at_gamma_ev": 4.438, "failures": [], "structure_from_the_learned_potential": {"cubic_cell_side_angstrom": 11.751, "positions_angstrom": {"Ga": [[7.2, 7.49, 1.938], [2.835, 9.049, 4.249]], "Ge": [[10.689, 11.357, 1.674], [2.476, 11.035, 6.477], [7.929, 11.36, 0.346], [2.903, 10.191, 0.404], [0.795, 5.707, 6.478], [2.207, 7.665, 10.646], [0.563, 3.034, 4.346], [0.984, 11.746, 3.991], [9.89, 3.714, 5.772], [1.262, 1.241, 0.371], [10.931, 4.47, 8.687], [9.927, 6.296, 2.142], [3.448, 9.863, 9.077], [2.85, 3.387, 6.673], [5.573, 10.239, 2.186], [4.958, 3.437, 11.324], [4.827, 3.493, 4.287], [11.087, 6.395, 10.973], [10.821, 11.325, 8.49], [1.273, 1.924, 8.963], [7.725, 5.044, 3.912], [6.252, 10.243, 7.664], [0.024, 7.909, 4.351], [4.088, 0.361, 4.229], [10.176, 9.529, 11.109], [6.548, 1.096, 9.849]], "O": [[10.615, 2.558, 4.628], [4.105, 3.18, 1.079], [8.845, 4.943, 2.551], [8.372, 2.373, 5.898], [10.858, 6.668, 3.567], [2.676, 11.082, 3.686], [4.479, 3.462, 6.013], [10.936, 9.804, 0.901], [4.424, 8.184, 4.087], [8.966, 11.342, 5.68], [10.598, 8.979, 5.11], [9.31, 0.511, 8.192], [4.192, 4.692, 10.364], [10.396, 7.935, 10.508], [2.267, 8.567, 9.141], [0.932, 11.503, 5.723], [8.948, 7.601, 1.562], [9.929, 3.583, 7.549], [5.171, 1.893, 10.531], [4.912, 9.297, 8.324], [1.253, 8.723, 3.44], [1.719, 1.154, 10.444], [2.608, 11.151, 8.206], [11.314, 11.056, 3.272], [2.74, 2.405, 8.122], [6.261, 11.283, 9.177], [3.881, 7.226, 10.848], [10.572, 9.935, 7.48], [4.014, 9.654, 1.662], [8.473, 9.942, 11.215], [6.616, 0.134, 6.677], [5.432, 11.213, 3.628], [8.754, 4.982, 5.329], [1.052, 1.59, 3.34], [6.523, 3.772, 3.985], [2.506, 5.541, 1.097], [1.744, 2.606, 5.588], [1.033, 6.401, 10.528], [3.767, 10.517, 10.676], [6.284, 11.114, 0.863], [11.059, 5.895, 0.889], [2.35, 5.052, 6.905], [11.329, 0.94, 0.738], [5.927, 6.851, 6.026], [3.787, 0.378, 5.942], [0.219, 0.81, 8.091], [6.136, 7.1, 0.561], [10.963, 10.777, 10.121], [0.995, 7.18, 5.623], [8.96, 11.677, 1.723], [7.184, 2.088, 8.459], [10.187, 5.169, 10.093], [6.931, 6.606, 3.606], [5.787, 9.575, 5.982], [4.294, 1.952, 3.602], [11.569, 5.909, 7.901], [7.834, 1.0, 11.032], [3.812, 4.546, 3.344], [11.597, 4.552, 5.523], [0.386, 3.383, 9.314], [6.617, 9.001, 2.827], [1.193, 4.185, 3.171], [1.808, 8.843, 0.152], [6.312, 6.578, 9.535], [7.939, 9.635, 7.583], [8.019, 8.633, 5.177], [2.135, 11.628, 1.068], [6.297, 4.546, 11.629], [2.796, 9.411, 6.02], [1.573, 2.866, 0.893]], "W": [[9.198, 9.674, 6.134], [6.074, 8.132, 4.928], [8.007, 1.165, 7.113], [5.413, 6.152, 10.906], [2.618, 4.069, 1.916]]}}, "structure_relaxed_by_dft": {"cubic_cell_side_angstrom": 11.592, "positions_angstrom": {"Ga": [[7.163, 7.424, 1.849], [2.845, 8.928, 4.129]], "Ge": [[10.473, 11.246, 1.699], [2.442, 10.902, 6.412], [7.76, 11.209, 0.318], [2.761, 9.994, 0.48], [0.791, 5.655, 6.446], [2.14, 7.499, 10.476], [0.599, 3.04, 4.297], [0.967, 0.036, 3.939], [9.744, 3.614, 5.683], [1.198, 1.264, 0.437], [10.737, 4.355, 8.575], [9.858, 6.137, 2.095], [3.342, 9.72, 9.009], [2.886, 3.375, 6.646], [5.48, 10.104, 2.171], [4.883, 3.452, 11.129], [4.77, 3.497, 4.23], [10.949, 6.229, 10.815], [10.676, 11.179, 8.429], [1.313, 1.885, 8.874], [7.661, 4.928, 3.817], [6.12, 10.074, 7.562], [0.057, 7.804, 4.264], [4.049, 0.403, 4.203], [10.033, 9.36, 11.015], [6.425, 1.109, 9.678]], "O": [[10.503, 2.484, 4.537], [4.105, 3.249, 1.09], [8.784, 4.775, 2.469], [8.225, 2.323, 5.722], [10.684, 6.543, 3.571], [2.655, 10.953, 3.657], [4.513, 3.47, 5.969], [10.77, 9.673, 0.972], [4.397, 7.982, 4.007], [8.833, 11.193, 5.633], [10.498, 8.892, 5.031], [9.147, 0.481, 8.125], [4.117, 4.696, 10.15], [10.305, 7.793, 10.352], [2.085, 8.488, 9.019], [0.9, 11.397, 5.674], [8.911, 7.442, 1.441], [9.753, 3.422, 7.457], [5.039, 1.887, 10.371], [4.784, 9.127, 8.235], [1.258, 8.604, 3.306], [1.695, 1.1, 10.366], [2.542, 11.04, 8.145], [11.089, 10.965, 3.302], [2.803, 2.345, 8.062], [6.122, 11.117, 9.066], [3.861, 7.213, 10.558], [10.459, 9.763, 7.432], [3.888, 9.485, 1.752], [8.316, 9.759, 11.073], [6.467, 0.11, 6.565], [5.407, 11.11, 3.601], [8.647, 4.928, 5.264], [1.102, 1.62, 3.253], [6.459, 3.665, 3.839], [2.504, 5.617, 1.06], [1.824, 2.606, 5.501], [1.038, 6.178, 10.308], [3.66, 10.352, 10.62], [6.096, 10.966, 0.793], [11.038, 5.736, 0.892], [2.346, 5.026, 6.922], [11.091, 1.019, 0.78], [5.896, 6.609, 5.93], [3.769, 0.41, 5.918], [0.198, 0.843, 7.992], [6.073, 7.078, 0.474], [10.823, 10.642, 10.063], [1.031, 7.098, 5.546], [8.737, 11.523, 1.739], [7.056, 2.086, 8.294], [9.973, 5.017, 9.995], [6.869, 6.487, 3.485], [5.699, 9.37, 5.902], [4.172, 1.988, 3.532], [11.29, 5.841, 7.79], [7.722, 1.019, 10.858], [3.772, 4.614, 3.333], [11.466, 4.457, 5.492], [0.456, 3.379, 9.171], [6.592, 8.908, 2.783], [1.167, 4.236, 3.123], [1.717, 8.604, 0.208], [6.32, 6.549, 9.269], [7.826, 9.482, 7.511], [7.956, 8.43, 5.12], [1.969, 11.425, 1.142], [6.274, 4.528, 11.349], [2.773, 9.286, 5.917], [1.573, 2.916, 0.851]], "W": [[9.097, 9.514, 6.094], [6.038, 7.922, 4.857], [7.891, 1.118, 6.962], [5.398, 6.141, 10.637], [2.599, 4.135, 1.883]]}}, "run_times": ["melt and quench on the learned potential PET-MAD-S 1.6 (with VASP's single points, to correct its pressure), 6 runs (98 to 103 atoms): 8,976 to 10,728 s each on 4 vCPUs (AMD EPYC).", "r²SCAN+rVV10 relaxation in VASP, 6 runs (98 to 103 atoms): 1,058 to 2,258 s each on 16 vCPUs (AMD EPYC, Intel Xeon).", "r²SCAN response to a field in VASP, 4 runs (98 to 103 atoms): 2,981 to 4,412 s each on 16 vCPUs (AMD EPYC, Intel Xeon).", "r²SCAN response to a field in VASP (again, by damped steps, as the Born charges had missed their sum rule), 2 runs (98 to 99 atoms): 4,474 to 4,830 s each on 16 vCPUs (AMD EPYC, Intel Xeon).", "r²SCAN+rVV10 force constants in VASP, 4 runs (98 to 103 atoms): 1,392 to 2,052 s each on 16 vCPUs (AMD EPYC, Intel Xeon).", "r²SCAN+rVV10 elastic constants in VASP, 6 runs (98 to 103 atoms): 2,169 to 3,056 s each on 16 vCPUs (AMD EPYC, Intel Xeon).", "HSE06 levels in VASP, 4 runs (98 to 103 atoms): 233 to 427 s each on 16 vCPUs (AMD EPYC).", "r²SCAN optical spectrum in VASP, 4 runs (98 to 103 atoms): 1,285 to 2,038 s each on 16 vCPUs (AMD EPYC)."]}